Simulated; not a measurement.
{"formula": "Ge2SiS4", "space_group": "P2_1/c", "property": "point defect", "of": {"defect": "Mn on Ge's site", "site_is_one_of": [["Ge", "4e", 0.0347, 0.1679, 0.2803], ["Ge", "4e", 0.4754, 0.747, 0.9026]]}, "method": {"name": "r²SCAN+rVV10 supercell at one k-point, searched from several starting structures in PBEsol, corrected for its size, and set against HSE06's band edges", "program": "VASP 6.6.1, with our DFT code for the band edges and the permittivity, and pydefect 0.10.1 for the correction", "known_error": "Twenty-nine levels of Ti to Cu, nearly all in tetrahedral semiconductors, were 0.2 eV from measured ones on average, but both in gaps of over 3.5 eV were 0.8 too high; formation energies were 0.5 eV off for Schottky and Frenkel pairs, nearly all in halides, and a like calculation of neutral oxygen vacancies was 0.8 eV off."}, "notes": ["Charges from +3 to −3 were calculated, in a supercell of 56 atoms whose images lie 10.9 Å apart. There, at one mean-value k-point, away from Γ, VASP relaxed 43 defect structures with PBEsol, and then, with r²SCAN+rVV10, the best at each charge that the defect held. A relaxation stops, often at its first step in the second functional, once it is predicted to gain under 4 meV more in the first or 8 meV in the second, and that gain is counted. One that runs out of steps may have up to 50 meV left. The size correction (after Kumagai and Oba) uses a static permittivity of 11.1 to 12.5 by axis.", "Only the nearest neighbours are listed, so longer bonds may be left out.", "The remaining notes are on the crystal's structure and ground state.", "The gap in r²SCAN+rVV10 is typically 20 to 30% too narrow, by our tests."], "caution": "Some of these results are doubtful; see the notes after them.", "values": {"stable_charges": null, "transition_levels": null, "formation_energy_with_fermi_level_at_valence_band_top_eV": null, "formation_energy_with_fermi_level_in_mid_gap_eV": null}, "structure": {"cell": {"a": 8.015, "b": 8.38, "c": 10.923, "beta": 117.37}, "sites": [["Ge", "4e", 0.0347, 0.1679, 0.2803], ["Ge", "4e", 0.4754, 0.747, 0.9026], ["Si", "4e", 0.1997, 0.7179, 0.5298], ["S", "4e", 0.0659, 0.1902, 0.6043], ["S", "4e", 0.1939, 0.6237, 0.7101], ["S", "4e", 0.2487, 0.5411, 0.4064], ["S", "4e", 0.4319, 0.6296, 0.0857]], "relaxed_in": "r²SCAN+rVV10", "starting_structure": "a guess, made by putting other elements into another crystal's structure, and relaxing or resizing it with learned potentials"}, "ground_state": {"method": "r²SCAN+rVV10", "program": "our DFT code", "energy_above_hull_meV_per_atom": 56, "magnetic_order": "none"}, "notes_on_the_results": {"notes": ["The band edges are HSE06's, by our DFT code, 3.0 eV apart. Aligned by the mean electrostatic potential, HSE06's valence-band top lies 0.28 eV below r²SCAN+rVV10's, and its conduction-band bottom 0.27 eV above r²SCAN+rVV10's, whose gap is 2.49 eV with the supercell's settings. Unless it is said below, a deep level stays put while those edges move, so its depth changes by that edge's shift.", "The defect's levels aren't settled, since at a charge of +3 the whole cell rearranged. Started from the same rearrangement, the perfect supercell gains nothing that matters in PBEsol, so the rearrangement is the defect's own, and reaches too far for this cell.", "The study goes on without counting those runs of the defect, so none of the numbers below is settled. That leaves no calculated state at a charge of +3, though one there may be stable. It may lie far lower, so any formation energy below may be far too high, and any charge beyond those that were calculated is a guess. As the Fermi level rises through the gap, the defect's charge goes from +1 to 0, then −2. (+1/0) lies 0.51 eV above the valence-band top and 2.53 eV below the conduction-band bottom. (0/−2) lies 2.26 eV above the valence-band top and 0.78 eV below the conduction-band bottom. It takes more than one electron at once (negative U), and there the charge −1 lies 0.37 eV higher.", "At a charge of +1, with four unpaired electrons and 93% of the atoms' spin on one Mn, it has 5 S at 2.30 to 2.52 Å, where Ge had 3 S at 2.37 to 2.57 Å, and lies 0.9 Å off the site, and 2 S atoms have moved 0.6 to 0.7 Å off their sites. At a charge of 0, with five unpaired electrons and 96% of the atoms' spin on one Mn, it has 5 S at 2.50 to 2.67 Å, where Ge had 3 S at 2.37 to 2.57 Å, and lies 0.6 Å off the site. At a charge of −2, with three unpaired electrons and 82% of the atoms' spin on one Mn, it has 5 S at 2.46 to 2.75 Å and 1 Ge at 2.71 Å, where Ge had 3 S at 2.37 to 2.57 Å, and lies 0.7 Å off the site, and 2 Ge atoms have moved 1.2 to 1.5 Å off their sites.", "Formation energy, not settled: 0.66 eV with the Fermi level in mid-gap (0.15 eV at the valence-band top and −0.90 eV at the conduction-band bottom), under the conditions of growth that favour the defect most, with chemical potentials, counted from the elements at 0 K, of −1.69 eV for Mn and 0.00 eV for Ge, in equilibrium with elemental Ge, solid GeSiS₄ from Alexandria and solid Mn₂SiS₄ from the Materials Project. Where the energy is below zero, the defect would form until it had moved the Fermi level. These energies put the crystal 56 meV per atom above its competing phases of other formulas, so it is taken as level with them, which narrows the chemical potentials' range or fixes them.", "At a charge of −2 the defect can capture a hole from the valence-band top, which frees 1.89 eV. Its luminescence isn't settled, since its levels aren't, so these numbers are only for information. The atoms then rearrange, by 20.7 amu^½ Å in mass-weighted distance, and give 0.04 eV to phonons, so the emission peaks at 1.85 eV. Of that relaxation, 0.03 eV is the correction for the cell's size, mostly for the ions' polarisation beyond it. The motion and its forces are only those within the cell. An atom moves by 1.5 Å or more, so that distance is too long if a like site lies nearer. They relax too little within the cell for the phonons' energy to be told from noise, but by a classical estimate the band is 0.11 eV wide at half its height at 300 K. As it came, that energy is 137 meV, for a Huang–Rhys factor of 0.3, which is only for information. The two states' parabolas cross 20.6 eV up, which is the classical barrier to capture without light. Any error in HSE06's gap passes into these energies. This capture is at the level (−1/−2), 1.89 eV above the valence-band top and 1.16 eV below the conduction-band bottom. That isn't among the levels above, since the state at a charge of −1 misses being stable by 0.37 eV where it comes nearest. In that state, with four unpaired electrons and 91% of the atoms' spin on one Mn, it has 5 S at 2.43 to 2.72 Å and 1 Ge at 2.78 Å, where Ge had 3 S at 2.37 to 2.57 Å, and lies 1.0 Å off the site.", "At a charge of +3 and −3 at least one starting structure didn't settle, or rearranged the whole cell, and is left out. It didn't settle on every site, so a lower one may have been missed. Where Mn has a partly filled d or f shell, its levels are less sure, since r²SCAN misplaces such a shell.", "These further numbers aren't settled. A state at a charge of +3 isn't counted, since the whole cell rearranged. If it is counted, then by r²SCAN+rVV10's own states, at +3, +2, +1, 0, −1, −2 and −3, the uncounted state at a charge of +3 misses being stable by 1.82 eV."]}, "run_times": {"this_property": ["Our DFT code, r²SCAN single point (28 atoms, 16 k-points): 12 s on 4 vCPUs (AMD EPYC).", "Our DFT code, r²SCAN single point (28 atoms, 60 k-points): 12 s on 16 vCPUs (AMD EPYC).", "Our DFT code, r²SCAN single point with band energies, 3 runs (28 atoms, 16 k-points): from 14 s (bands at 34 k-points) to 20 s (bands at 50 k-points) on 16 vCPUs (AMD EPYC), summing to 51 s.", "Our DFT code, HSE06 single point with band energies (28 atoms, 20 k-points, bands at 3 k-points): 3.9 min on 32 vCPUs (AMD EPYC).", "Our DFT code, r²SCAN single point with band energies (28 atoms, 30 k-points, bands at 4 k-points): 8 s on 16 vCPUs (AMD EPYC).", "Our DFT code, r²SCAN DFPT Γ-point phonons, permittivity and Born charges with their ground state (28 atoms, 24 k-points, further k-points of its own for the field's response): 1.9 min on 16 vCPUs (AMD EPYC).", "pydefect, finite-size charge corrections, 47 runs: 2 to 3 s each on 4 vCPUs, summing to 96 s.", "Its runs, timed or not, include those on the perfect crystal, and any on an element, but not those behind its hull of competing phases."]}}